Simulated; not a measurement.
{"material": "amorphous SiO₂/largely crystalline HfO₂ with an oxide layer of Be, at 3.6×10¹⁴ cations/cm²", "family": "thinner and thicker dipole layers between amorphous silica and largely crystalline hafnia", "design": {"dopant": "Be", "codopant": null, "share": 50, "cations": 4}, "added_cations_1e14_per_cm2": {"Be": 3.63}, "method": "Learned potentials made this structure. NEP89 quenched the two films, and PET-MAD relaxed them, and then, with every mass set to 25 u, melted the middle of the stack at 5000 K, held it at 3200 K for 4.5 ps, cooled it to 1400 K in 9 ps and then to 100 K, and relaxed it. r²SCAN at 500 eV (PAW, Γ point, dipole correction) then relaxed it for up to 12 steps, towards 0.12 eV/Å. Atoms tagged 0 stayed where the potentials put them, and those tagged 2 moved as one body. The undoped stacks' and crystalline oxides' values were calculated beforehand in the DFT code, with the same PAW files. A threshold shift is the vacuum step of a blank, which is the same stack with a layer of HfO₂, less this stack's. The blank's layer has as many cations as this one. What HSE06 adds to the blank is taken from a blank with eight. No cell was tested for whether bonds still join the silica to the hafnia.", "check_against_measurements": "At this dose the method failed its check. With La, Al and Y, mean shifts from the blank were 0.165 V off, where predicting no shift gives 0.166, though the three came out in the measured order. From the stack with no layer, which wasn't the check's zero, they were 0.05 V off. The measured values were interpolated or scaled from other doses, and the other elements and quantities are unchecked at this one. No measured shift was compared for Be.", "limits": "There is no silicon channel, gate metal or fixed charge, and the layer was put at the interface by hand. The potentials have no explicit long-range electrostatics. PET-MAD's energies favour large dipoles more than r²SCAN's do, so it probably exaggerates differences between layers. The slab's free faces can set its gap. The melt's height is fixed by an assumed volume for each oxide, which the added thickness mostly repeats.", "note": "This is one small glass. Its step scatters from glass to glass by 0.6 to 1.2 V, depending on the layer, so only the mean of many is a prediction. A state's shares are as the DFT code divides it among the atoms, and another division would give other shares.", "zero_of_the_shifts": "The blank only adds HfO₂ to HfO₂, which should shift nothing, yet its vacuum step lies 0.21 ± 0.05 V from that of the stack with no layer, for an unknown cause. So the zero of these shifts is unsure by about that much, and those from the blank were mostly more negative than the measured ones.", "threshold_shift_of_all_cells_V": {"mean": 0.007, "standard_error": 0.064, "cells": 128, "mean_from_the_stack_with_no_layer": 0.22}, "r2SCAN": {"vacuum_step_hafnia_less_silica_eV": -2.264, "slab_gap_eV": 4.202, "highest_filled_state_shares": {"Si": 0.03, "O": 0.94, "Hf": 0.02, "Be": 0.01}, "lowest_empty_state_shares": {"Si": 0.0, "O": 0.41, "Hf": 0.59, "Be": 0.0}, "threshold_shift_V": 0.443, "largest_force_left_eV_per_angstrom": 0.098, "dopants": {"Be": {"effective_coordination_number": 2.91, "oxygen_bond_angstrom": 1.545, "share_of_its_oxygens_on_Si": 0.44, "share_of_its_oxygens_on_Hf": 0.56}}, "Si_O_Si_bridges": 42, "oxygens_on_one_Si": 12, "O_O_bonds": 0}, "structure_from_the_learned_potentials": {"cell_angstrom": [10.5, 10.5, 27.0], "elements": "Si Si Si O O O O O Si O O O O O O O O O Si O Si O O O Si O O O O O Si O Si O O Si Si O Si Si Si O O O Si O O O Si O O Si O Si Si O O O O O O O O Si O O O Si Si O Si Si Hf O O Hf Hf O Hf O O O O O O Hf O Hf O Hf Hf O O Hf Hf O O O O Hf O O Hf O O O O Hf Hf Hf O Hf O O O O O Hf O O O O O Hf O Hf Hf O Hf O O O Hf O Hf O O O O O Hf O O O Be Be O O Be O Be O", "tags": "10100011001001011011010010101011010110001111011001101101000110010101100012212221222112122222121212221112112111221111212111212122111122222121112111111111", "positions_angstrom": [[5.483, 9.577, 10.481], [5.356, 6.507, 5.817], [5.617, 1.493, 9.057], [4.18, 5.397, 5.656], [1.628, 4.806, 5.585], [1.114, 8.47, 7.751], [4.759, 2.074, 10.282], [4.766, 3.806, 12.529], [8.049, 5.33, 6.029], [6.78, 2.412, 8.482], [2.916, 2.002, 12.001], [6.089, 2.103, 5.965], [2.906, 4.525, 7.88], [3.994, 10.149, 10.807], [0.042, 10.028, 5.953], [8.639, 3.969, 13.537], [6.203, 5.828, 11.695], [6.75, 5.894, 5.224], [2.91, 5.588, 9.152], [6.349, 9.643, 11.852], [1.043, 8.726, 6.159], [5.417, 8.121, 9.773], [2.514, 9.02, 5.6], [9.442, 9.755, 8.285], [0.782, 1.691, 9.42], [4.476, 9.098, 7.503], [1.389, 10.477, 12.62], [7.927, 3.803, 6.537], [9.567, 9.847, 12.626], [8.487, 1.21, 6.734], [0.295, 4.639, 10.3], [2.276, 1.116, 9.605], [0.017, 8.71, 8.909], [4.34, 8.099, 14.97], [3.513, 2.834, 5.943], [3.436, 1.187, 10.71], [8.215, 2.412, 13.707], [0.571, 7.324, 5.499], [4.574, 1.642, 6.316], [4.758, 7.742, 8.337], [4.061, 2.462, 13.064], [10.346, 1.01, 10.577], [6.248, 0.063, 9.445], [5.095, 1.204, 13.003], [0.358, 5.767, 5.938], [0.804, 3.252, 9.682], [0.622, 9.107, 10.361], [5.62, 6.753, 7.4], [9.351, 6.058, 8.463], [1.459, 5.696, 9.858], [9.311, 4.931, 9.607], [4.083, 9.208, 5.922], [3.951, 5.232, 10.371], [4.546, 6.578, 14.418], [9.804, 0.37, 7.157], [9.603, 7.432, 9.229], [4.896, 7.964, 5.198], [0.142, 5.61, 7.558], [4.504, 1.344, 7.921], [7.718, 1.446, 12.486], [3.924, 6.181, 12.985], [0.369, 1.413, 7.861], [4.37, 0.25, 5.499], [4.711, 5.265, 11.819], [9.456, 5.36, 5.202], [0.036, 4.685, 11.853], [3.315, 7.041, 8.504], [0.204, 10.198, 11.493], [6.49, 0.416, 12.875], [8.207, 6.273, 7.35], [3.06, 4.377, 6.257], [7.349, 2.369, 6.946], [0.185, 0.014, 14.172], [9.897, 5.105, 21.746], [6.4, 7.912, 21.801], [7.95, 9.784, 17.718], [1.15, 9.063, 21.37], [9.899, 10.355, 21.747], [8.148, 3.812, 21.375], [9.969, 3.813, 18.024], [1.149, 7.593, 19.98], [1.147, 5.069, 19.788], [2.897, 5.105, 21.741], [1.182, 0.954, 15.977], [9.884, 8.957, 17.901], [2.899, 1.229, 20.271], [8.118, 8.334, 16.121], [8.151, 9.062, 21.374], [6.396, 2.662, 21.802], [6.398, 1.226, 20.277], [1.148, 3.813, 21.369], [8.146, 2.341, 19.988], [7.904, 3.194, 16.874], [2.899, 6.479, 20.272], [8.264, 4.972, 17.671], [4.657, 10.318, 19.789], [6.878, 2.478, 14.589], [2.9, 7.915, 21.797], [4.654, 5.069, 19.79], [4.649, 3.813, 21.372], [1.05, 3.438, 16.159], [6.017, 8.939, 17.216], [1.052, 10.142, 17.556], [8.149, 7.592, 19.985], [4.548, 0.747, 16.16], [8.531, 6.255, 13.128], [8.148, 5.066, 19.791], [6.306, 8.54, 15.221], [9.934, 7.495, 16.408], [2.894, 2.325, 16.375], [4.651, 7.593, 19.983], [9.896, 1.227, 20.274], [2.725, 8.876, 17.419], [3.404, 2.662, 14.515], [1.297, 6.591, 16.404], [6.425, 5.851, 18.02], [8.148, 10.317, 19.792], [6.376, 1.836, 16.35], [6.398, 5.103, 21.749], [2.863, 3.81, 17.811], [8.248, 0.679, 16.44], [4.282, 5.622, 15.691], [1.147, 10.318, 19.787], [9.836, 2.309, 16.627], [9.902, 7.914, 21.798], [4.409, 10.075, 17.722], [4.652, 9.063, 21.372], [1.146, 2.342, 19.98], [1.166, 4.889, 17.623], [3.001, 6.329, 18.151], [6.341, 0.776, 18.195], [9.835, 6.325, 18.14], [6.4, 6.476, 20.275], [4.649, 2.343, 19.982], [9.898, 6.478, 20.273], [6.399, 10.353, 21.75], [2.9, 10.355, 21.74], [5.057, 3.199, 16.921], [2.897, 2.665, 21.796], [0.404, 9.07, 15.544], [4.581, 5.015, 17.573], [2.796, 0.945, 18.098], [9.899, 2.664, 21.799], [10.143, 1.081, 18.16], [9.255, 5.016, 12.485], [7.024, 6.358, 12.818], [8.88, 5.711, 15.822], [9.55, 1.756, 14.457], [8.522, 5.338, 14.383], [6.739, 10.179, 14.305], [2.469, 7.357, 17.117], [6.238, 6.733, 14.19]]}, "structure_after_r2SCAN": {"cell_angstrom": [10.5, 10.5, 27.0], "elements": "Si Si Si O O O O O Si O O O O O O O O O Si O Si O O O Si O O O O O Si O Si O O Si Si O Si Si Si O O O Si O O O Si O O Si O Si Si O O O O O O O O Si O O O Si Si O Si Si Hf O O Hf Hf O Hf O O O O O O Hf O Hf O Hf Hf O O Hf Hf O O O O Hf O O Hf O O O O Hf Hf Hf O Hf O O O O O Hf O O O O O Hf O Hf Hf O Hf O O O Hf O Hf O O O O O Hf O O O Be Be O O Be O Be O", "tags": "10100011001001011011010010101011010110001111011001101101000110010101100012212221222112122222121212221112112111221111212111212122111122222121112111111111", "positions_angstrom": [[5.472, 9.545, 10.481], [5.356, 6.507, 5.817], [5.618, 1.489, 9.06], [4.18, 5.397, 5.656], [1.628, 4.806, 5.585], [1.114, 8.47, 7.751], [4.738, 2.057, 10.279], [4.674, 3.724, 12.549], [8.049, 5.33, 6.029], [6.78, 2.412, 8.482], [2.861, 1.907, 11.974], [6.089, 2.103, 5.965], [2.906, 4.525, 7.88], [3.977, 10.114, 10.772], [0.042, 10.028, 5.953], [8.68, 3.776, 13.464], [6.156, 5.7, 11.684], [6.75, 5.894, 5.224], [2.901, 5.585, 9.139], [6.272, 9.534, 11.897], [1.043, 8.726, 6.159], [5.43, 8.1, 9.766], [2.514, 9.02, 5.6], [9.442, 9.755, 8.285], [0.78, 1.684, 9.418], [4.476, 9.098, 7.503], [1.357, 10.373, 12.663], [7.927, 3.803, 6.537], [9.534, 9.736, 12.568], [8.487, 1.21, 6.734], [0.308, 4.637, 10.291], [2.268, 1.086, 9.562], [0.017, 8.71, 8.909], [4.308, 7.942, 14.964], [3.513, 2.834, 5.943], [3.421, 1.148, 10.666], [8.216, 2.244, 13.687], [0.571, 7.324, 5.499], [4.574, 1.642, 6.316], [4.758, 7.742, 8.337], [3.984, 2.366, 13.054], [10.37, 0.999, 10.605], [6.259, 0.073, 9.503], [5.056, 1.144, 13.002], [0.358, 5.767, 5.938], [0.813, 3.245, 9.683], [0.65, 9.098, 10.348], [5.62, 6.753, 7.4], [9.351, 6.058, 8.463], [1.453, 5.707, 9.846], [9.32, 4.934, 9.615], [4.083, 9.208, 5.922], [3.92, 5.17, 10.356], [4.492, 6.418, 14.413], [9.804, 0.37, 7.157], [9.6, 7.433, 9.23], [4.896, 7.964, 5.198], [0.142, 5.61, 7.558], [4.504, 1.344, 7.921], [7.678, 1.29, 12.482], [3.864, 6.086, 12.969], [0.369, 1.413, 7.861], [4.37, 0.25, 5.499], [4.654, 5.17, 11.806], [9.456, 5.36, 5.202], [0.083, 4.668, 11.852], [3.315, 7.041, 8.504], [0.201, 10.158, 11.487], [6.42, 0.316, 12.896], [8.207, 6.273, 7.35], [3.06, 4.377, 6.257], [7.349, 2.369, 6.946], [0.13, -0.225, 14.173], [9.827, 4.736, 21.714], [6.33, 7.543, 21.769], [7.916, 9.498, 17.67], [1.08, 8.694, 21.338], [9.829, 9.986, 21.715], [8.077, 3.443, 21.343], [9.902, 3.498, 18.01], [1.079, 7.224, 19.948], [1.077, 4.699, 19.756], [2.827, 4.736, 21.71], [1.122, 0.657, 15.965], [9.827, 8.614, 17.872], [2.829, 0.86, 20.24], [8.078, 8.091, 16.032], [8.081, 8.693, 21.343], [6.325, 2.293, 21.77], [6.328, 0.857, 20.245], [1.078, 3.444, 21.338], [8.076, 1.972, 19.956], [7.821, 2.846, 16.941], [2.829, 6.11, 20.24], [8.185, 4.648, 17.651], [4.587, 9.949, 19.757], [6.903, 2.37, 14.6], [2.829, 7.546, 21.765], [4.584, 4.7, 19.758], [4.579, 3.444, 21.34], [0.967, 3.14, 16.141], [5.98, 8.662, 17.152], [0.991, 9.808, 17.517], [8.079, 7.223, 19.954], [4.452, 0.47, 16.127], [8.487, 6.073, 13.139], [8.078, 4.696, 19.76], [6.276, 8.367, 15.155], [9.861, 7.189, 16.367], [2.826, 2.022, 16.341], [4.581, 7.224, 19.952], [9.826, 0.858, 20.242], [2.67, 8.549, 17.4], [3.332, 2.492, 14.516], [1.225, 6.297, 16.385], [6.357, 5.538, 18.019], [8.078, 9.947, 19.76], [6.312, 1.534, 16.266], [6.328, 4.734, 21.717], [2.809, 3.501, 17.759], [8.208, 0.383, 16.386], [4.237, 5.449, 15.683], [1.077, 9.949, 19.756], [9.759, 2.006, 16.634], [9.832, 7.545, 21.766], [4.347, 9.768, 17.674], [4.582, 8.694, 21.34], [1.076, 1.973, 19.948], [1.096, 4.576, 17.585], [2.925, 6.0, 18.125], [6.276, 0.47, 18.139], [9.759, 5.995, 18.104], [6.33, 6.107, 20.244], [4.579, 1.974, 19.95], [9.828, 6.108, 20.241], [6.329, 9.984, 21.718], [2.83, 9.986, 21.708], [5.02, 2.919, 16.856], [2.826, 2.296, 21.764], [0.33, 8.78, 15.511], [4.524, 4.712, 17.529], [2.727, 0.609, 18.078], [9.829, 2.295, 21.767], [10.058, 0.723, 18.132], [9.281, 4.895, 12.473], [6.987, 6.189, 12.81], [8.777, 5.406, 15.805], [9.51, 1.543, 14.456], [8.468, 5.101, 14.347], [6.624, 10.118, 14.363], [2.41, 7.035, 17.094], [6.186, 6.546, 14.176]]}, "run_times": ["melt and quench of 2 cells with the learned potential PET-MAD, 64 runs (152 atoms): 2,042 to 4,110 s each on 4 vCPUs (AMD EPYC, Intel Xeon).", "r²SCAN relaxation, 128 runs (152 atoms): 95 to 919 s each on 16 vCPUs (AMD EPYC, Intel Xeon).", "HSE06 single point, 4 runs (152 atoms): 384 to 696 s each on 16 vCPUs (AMD EPYC, Intel Xeon)."]}